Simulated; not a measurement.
{"formula": "La2Nb2Ge2N", "space_group": "I4/mmm", "property": "magnetic ground state among collinear orders", "method": {"name": "r²SCAN", "program": "dft", "known_error": "On metals with no moment on V to Ni or in an f shell in our tests, it told rightly whether a magnet has a net moment or is an antiferromagnet in 4 of 7, gave moments to 7 of 18 that have no magnetic order, and made weak magnets' moments several times too large. Its competing phases and elements may have used any of our builds. Put on one zero, their energies agreed within 0.13 meV per atom in nine of ten, but about one magnetic run in fifty ended in another state."}, "notes": ["The moments are spins alone, and a site's is that within a sphere whose radius is about 0.4 of its atom's shortest bond."], "caution": "Some of these results are doubtful; see the notes after them.", "values": {"magnetic_order": "antiferromagnetic", "kind_of_order_is_decided_in_this_method": true, "net_moment_μB_per_formula_unit": 0.0, "site_moments_μB": {"La": [0.12, -0.12], "Ge": [0.01, -0.01]}, "list_of_orders": [{"order": "the ground state's order (spins opposed in all of the La–La pairs at 5.50 Å)", "energy_meV_per_magnetic_atom": -4.8}, {"order": "parallel spins", "energy_meV_per_magnetic_atom": 0}, {"order": "spins opposed in all of the La–Nb pairs at 3.48 Å and none of the La–La pairs at 5.50 Å", "energy_meV_per_magnetic_atom": 13.4}]}, "structure": {"cell": {"a": 4.251, "c": 16.224}, "sites": [["La", "4e", 0, 0, 0.1696], ["Nb", "4c", 0, 0.5, 0], ["Ge", "4e", 0, 0, 0.3824], ["N", "2a", 0, 0, 0]], "relaxed_in": "r²SCAN", "starting_structure": "a calculated one from the Alexandria database"}, "ground_state": {"method": "r²SCAN", "program": "dft", "energy_above_hull_meV_per_atom": 29}, "notes_on_the_results": {"notes": ["By their coarse meshes of k-points, the list's energies can be several meV off.", "Spins are parallel out to 4.25 Å, and opposed in all of the La–La pairs at 5.50 Å and in none at 6.01 Å. The pairs that N bridges at over 140° are La–N–La at 5.50 Å (180°), all opposed. Each spin is spread over several atoms or lies between them. The spin density's absolute value adds up to 1.08 μB per formula unit, and the moments within atomic spheres, without their signs, to 0.26. The state that counts as parallel spins has a net moment of 1.06 μB per formula unit. DFT often gives a metal weak moments that the real one lacks, so this one's may not be real.", "This is the lowest state found from 11 collinear starts. The list's distances and energies, per La, are from rougher runs with fewer k-points, on the structure relaxed from parallel spins. With the full k-points, and relaxed only where that promised a gain, this state lies 6.4 meV per La below parallel spins. Relaxing this order promised next to no gain, so its structure is the one to which the parallel start relaxed. Most of the moment lies outside the spheres of the atoms that count as magnetic, so these energies aren't couplings between those atoms' spins. The list leaves out the starts that lost their opposed spins, or that were compared only on other k-points."]}}